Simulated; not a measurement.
{"formula": "C6H14ClNO3Zn", "space_group": "P-1", "property": "spin–orbit splittings at the band edges", "method": {"name": "r²SCAN with spin–orbit coupling", "program": "dft", "known_error": "In our tests on 11 semiconductors with no atom heavier than tellurium, r²SCAN's split-off energies were typically 5% under the measured ones (in Carrier and Wei, arXiv:cond-mat/0403409), while its gaps are usually too narrow, and its spin splittings have had only one test against measurement (Sakano et al., arXiv:1205.3005)."}, "notes": ["The bands, and so the gap, were made self-consistent with spin–orbit coupling, with no atom moved.", "The crystal has an inversion, which with time reversal keeps every level twofold, so no band's spins are split.", "Coordinates of k are in the reciprocal axes of the conventional cell.", "The remaining notes are on the crystal's structure and ground state.", "In a crystal of molecules, the gap in r²SCAN+rVV10 was typically 35 to 45% narrower than by G₀W₀ in our tests."], "structure": {"cell": {"a": 7.28, "b": 7.918, "c": 8.223, "alpha": 89.15, "beta": 76.48, "gamma": 74.9}, "sites": [["N", "2i", 0.1509, 0.215, 0.2652], ["H", "2i", 0.0452, 0.9365, 0.6534], ["H", "2i", 0.0734, 0.7599, 0.5115], ["H", "2i", 0.0508, 0.4832, 0.3276], ["H", "2i", 0.1827, 0.8501, 0.2446], ["H", "2i", 0.231, 0.5505, 0.6938], ["H", "2i", 0.2206, 0.5426, 0.9695], ["H", "2i", 0.2328, 0.8653, 0.9685], ["H", "2i", 0.2424, 0.3722, 0.4215], ["H", "2i", 0.3019, 0.0323, 0.4143], ["H", "2i", 0.3391, 0.7284, 0.6679], ["H", "2i", 0.3445, 0.5617, 0.183], ["H", "2i", 0.443, 0.8028, 0.1756], ["H", "2i", 0.4487, 0.0928, 0.2314], ["H", "2i", 0.4795, 0.3407, 0.1431], ["Zn", "2i", 0.1371, 0.2169, 0.0069], ["C", "2i", 0.0441, 0.7994, 0.6445], ["C", "2i", 0.1888, 0.3811, 0.3066], ["C", "2i", 0.2036, 0.691, 0.7237], ["C", "2i", 0.3051, 0.9032, 0.1844], ["C", "2i", 0.3097, 0.0618, 0.2825], ["C", "2i", 0.3332, 0.4298, 0.1607], ["O", "2i", 0.1531, 0.7211, 0.9005], ["O", "2i", 0.2707, 0.4198, 0.0098], ["O", "2i", 0.2843, 0.9538, 0.0201], ["Cl", "2i", 0.1785, 0.2022, 0.7269]], "relaxed_in": "r²SCAN+rVV10", "starting_structure": "a measured one from the Crystallography Open Database"}, "values": {"r²SCAN_gap_without_the_coupling_eV": 5.35, "r²SCAN_gap_with_the_coupling_eV": 5.35, "valence_top_at": "zone-boundary point k = (0.5, 0, 0)", "conduction_bottom_at": "near k = (0.13, 0.04, 0)", "valence_spin_splitting_meV": 0, "valence_spin_splitting_coefficient_α_eV_Å": 0, "conduction_spin_splitting_meV": 0, "conduction_spin_splitting_coefficient_α_eV_Å": 0}, "ground_state": {"method": "r²SCAN+rVV10", "program": "dft", "energy_above_hull_meV_per_atom": 157, "magnetic_order": "none"}, "notes_on_the_results": {"notes": ["Without the coupling, neither edge is a threefold level that lies clear of the other bands, so no split-off energy is given."]}, "run_times": {"this_property": ["r²SCAN single point, 2 runs (52 atoms): 30 s (24 k-points) and 33 s (96 k-points) on 4 vCPUs.", "r²SCAN single point with band energies (52 atoms, 24 k-points, bands at 120 k-points): 49 s on 16 vCPUs (Intel Xeon).", "r²SCAN single point with band energies (52 atoms, 24 k-points, bands at 32 k-points): 37 s on 4 vCPUs (Intel Xeon 6975P-C).", "r²SCAN+SOC single point with band energies (52 atoms, 24 k-points, with a search for the band edges over many further k-points): 22 s on 16 vCPUs (AMD EPYC).", "Together these used 26 vCPU-minutes."]}}